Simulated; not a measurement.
{"formula": "Sr2MgBiSb", "space_group": "Cmc2_1", "property": "Raman spectrum", "method": {"name": "harmonic modes at Γ, from force constants by displacements in r²SCAN+rVV10, and Born charges and Raman tensors by perturbation theory in r²SCAN, with Placzek's formula for a powder's areas at 532 nm and 300 K, off resonance", "program": "The DFT code, with our own scripts for the modes, their symmetries and their areas", "known_error": "In our tests on 40 insulators, half of 110 measured Raman lines were met within 1.4%, and nine in ten within 7%; the line of largest area was the one that is measured strongest in 8 of 10 crystals (whose spectra we took from memory), and no efficiency was set against a measured one."}, "notes": ["Strongest means of largest area. Widths aren't calculated, and a narrow line may stand taller.", "Only a few kinds of bond are examined in naming a mode's motion, so it may also stretch others.", "The vibrations are calculated without spin–orbit coupling, which can shift them with such heavy atoms.", "Stability away from Γ wasn't calculated.", "The remaining notes are on the crystal's structure and ground state.", "Without spin–orbit coupling, the gap in r²SCAN+rVV10 of a compound of Pb, Bi or Po can be far wider than the real one, as it is in PbTe and Bi₂Te₃.", "With spin–orbit coupling a gap in r²SCAN+rVV10 is usually too narrow, so it needn't be nearer the real one than the gap without."], "caution": "Some of these results are doubtful; see the notes after them.", "structure": {"cell": {"a": 4.802, "b": 17.878, "c": 8.069}, "sites": [["Sr", "4a", 0, 0.0297, 0], ["Sr", "4a", 0, 0.2056, 0.3367], ["Mg", "4a", 0, 0.4046, 0.1571], ["Bi", "4a", 0, 0.4336, 0.7879], ["Sb", "4a", 0, 0.1708, 0.7431]], "relaxed_in": "r²SCAN+rVV10", "starting_structure": "a calculated one from the Open Quantum Materials Database"}, "values": {"lines_allowed_by_symmetry": 27, "strongest_line_cm-1": 91, "strongest_line_percent_of_area": 18, "strongest_line_efficiency_1e-9_per_cm_per_sr": 900, "total_efficiency_1e-9_per_cm_per_sr": 4900, "lines": [{"frequency_cm-1": 49, "symmetry": "A1", "area_percent_of_strongest": null, "kinetic_energy_and_motion": "Bi 57%, Sr 24%, Sb 18%"}, {"frequency_cm-1": 63, "symmetry": "B2", "area_percent_of_strongest": "<1", "kinetic_energy_and_motion": "Sb 44%, Sr 33%, Bi 20%"}, {"frequency_cm-1": 63, "symmetry": "A2", "area_percent_of_strongest": 8, "kinetic_energy_and_motion": "Bi 37%, Sr 36%, Sb 25%"}, {"frequency_cm-1": 67, "symmetry": "A1", "area_percent_of_strongest": 21, "kinetic_energy_and_motion": "Sb 39%, Bi 30%, Sr 28%"}, {"frequency_cm-1": 73, "symmetry": "B1", "area_percent_of_strongest": "<1", "kinetic_energy_and_motion": "Sr 39%, Bi 33%, Sb 27%"}, {"frequency_cm-1": 79, "symmetry": "B2", "area_percent_of_strongest": 4, "kinetic_energy_and_motion": "Bi 67%, Sb 16%"}, {"frequency_cm-1": 79, "symmetry": "A1", "area_percent_of_strongest": 50, "kinetic_energy_and_motion": "Sr 84%"}, {"frequency_cm-1": 80, "symmetry": "A2", "area_percent_of_strongest": 28, "kinetic_energy_and_motion": "Bi 56%, Sb 35%"}, {"frequency_cm-1": 91, "symmetry": "A1", "area_percent_of_strongest": 100, "kinetic_energy_and_motion": "Bi 47%, Sb 28%, Sr 23%"}, {"frequency_cm-1": 93, "symmetry": "B2", "area_percent_of_strongest": 12, "kinetic_energy_and_motion": "Sr 53%, Bi 45%"}, {"frequency_cm-1": 94, "symmetry": "B2", "area_percent_of_strongest": 16, "kinetic_energy_and_motion": "Sb 53%, Sr 26%, Bi 19%"}, {"frequency_cm-1": 102, "symmetry": "B1", "area_percent_of_strongest": 6, "kinetic_energy_and_motion": "Sr 58%, Sb 27%"}, {"frequency_cm-1": 102, "symmetry": "A2", "area_percent_of_strongest": "<1", "kinetic_energy_and_motion": "Sr 79%"}, {"frequency_cm-1": 107, "symmetry": "A2", "area_percent_of_strongest": "<1", "kinetic_energy_and_motion": "Sr 79%, Sb 17%"}, {"frequency_cm-1": 114, "symmetry": "A1", "area_percent_of_strongest": 59, "kinetic_energy_and_motion": "Sr 79%"}, {"frequency_cm-1": 119, "symmetry": "A1", "area_percent_of_strongest": 70, "kinetic_energy_and_motion": "Sr 74%, Sb 23%"}, {"frequency_cm-1": 123, "symmetry": "B2", "area_percent_of_strongest": 2, "kinetic_energy_and_motion": "Sr 68%, Sb 19%"}, {"frequency_cm-1": 123, "symmetry": "B1", "area_percent_of_strongest": 8, "kinetic_energy_and_motion": "Sr 69%, Bi 18%"}, {"frequency_cm-1": 125, "symmetry": "A1", "area_percent_of_strongest": 16, "kinetic_energy_and_motion": "Sr 48%, Sb 47%"}, {"frequency_cm-1": 127, "symmetry": "B2", "area_percent_of_strongest": 3, "kinetic_energy_and_motion": "Sr 75%, Sb 19%"}, {"frequency_cm-1": 136, "symmetry": "B2", "area_percent_of_strongest": 8, "kinetic_energy_and_motion": "Sr 70%, Sb 20%"}, {"frequency_cm-1": 159, "symmetry": "A1", "area_percent_of_strongest": 34, "kinetic_energy_and_motion": "Mg 91%; stretches Mg–Bi"}, {"frequency_cm-1": 191, "symmetry": "B2", "area_percent_of_strongest": 5, "kinetic_energy_and_motion": "Mg 73%, Sr 25%; stretches Mg–Bi"}, {"frequency_cm-1": 234, "symmetry": "B2", "area_percent_of_strongest": 9, "kinetic_energy_and_motion": "Mg 94%; stretches Mg–Bi and Mg–Sb"}, {"frequency_cm-1": 239, "symmetry": "A1", "area_percent_of_strongest": 67, "kinetic_energy_and_motion": "Mg 90%; stretches Mg–Bi and Mg–Sb"}, {"frequency_cm-1": 250, "symmetry": "B1", "area_percent_of_strongest": 2, "kinetic_energy_and_motion": "Mg 88%; stretches Mg–Sb"}, {"frequency_cm-1": 251, "symmetry": "A2", "area_percent_of_strongest": 13, "kinetic_energy_and_motion": "Mg 89%; stretches Mg–Sb"}], "optical_modes_by_where_symmetry_allows_them": {"Raman": "5A2", "Raman and infrared": "9A1 + 4B1 + 9B2"}, "mean_electronic_permittivity": 8.99}, "ground_state": {"method": "r²SCAN+rVV10", "program": "dft", "energy_above_hull_meV_per_atom": 1, "magnetic_order": "none"}, "notes_on_the_results": {"notes": ["Its lines under 50 cm⁻¹ aren't counted among the strongest, in the shares or in the efficiencies. They lie close to the laser's own line, and their areas go nearly as the inverse square of an unsure frequency. As calculated, and in percent of the strongest line above 50 cm⁻¹, the area is 36 at 49 cm⁻¹.", "The line at 119 cm⁻¹ is 70% as strong as the strongest, so the calculation's error could make them change places.", "In the vibration at 91 cm⁻¹, with the largest move of an atom taken as 0.1 Å, the first-order changes of length include +0.03 Å for Mg–Sb (2.84 Å long), +0.02 to +0.10 Å for Mg–Bi (3.02 to 3.08 Å long, and changing most at 3.08), −0.04 to +0.05 Å for Sr–Sb (3.26 to 3.35 Å long, and changing most at 3.34) and −0.12 to +0.07 Å for Sr–Bi (3.40 to 3.48 Å long, and changing most at 3.48).", "For the three strongest lines above 50 cm⁻¹, the sites with at least 15% of the kinetic energy are: Bi (47%), Sb (28%) and Sr2 (17%) in the A1 line at 91 cm⁻¹; Sr2 (73%) and Sb (23%) in the A1 line at 119 cm⁻¹; Mg (90%) in the A1 line at 239 cm⁻¹. An element's sites are numbered in the structure's order.", "With a least direct gap of only 1.30 eV in r²SCAN+rVV10, the Raman strengths are rough, and in our test a gap of 1.2 eV gave ZnO the wrong strongest line. They grow fast as a gap narrows, so any error in the gap shows in them, and a laser of 2.33 eV that is near the real gap, or above it, gives other strengths, by resonance.", "Polar modes are given at their transverse frequencies, with only the Raman area that is scattered within about 15 cm⁻¹ of those. Their longitudinal and oblique waves scatter at other frequencies, up to 264 cm⁻¹, and are left out of the lines, the total and the shares."]}, "run_times": {"this_property": ["r²SCAN+rVV10 finite-difference Γ-point phonons with their ground state (10 atoms, 80 k-points): 92 s on 16 vCPUs (AMD EPYC).", "r²SCAN DFPT permittivity and Born charges with their ground state (10 atoms, 80 k-points, further k-points of its own for the field's response): 59 s on 16 vCPUs (AMD EPYC).", "r²SCAN DFPT Raman tensors and χ⁽²⁾ with their ground state (10 atoms, 75 k-points, 726-point k-mesh for the density and further k-points of its own for the field's response): 19 min on 16 vCPUs (AMD EPYC).", "Together these used 5.8 vCPU-hours."]}}